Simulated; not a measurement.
{"material": "amorphous Ni₅₇.₅Nb₄₂.₅", "nominal_atomic_percent": {"Nb": 42.5, "Ni": 57.5}, "how_its_cells_were_made": "The learned potential PET-MAD-S 1.6 cooled 6 melts of about 99 atoms (starting temperature 1800 to 2100 K) at 15 to 17 K/ps, with its pressure corrected to DFT's, to 45% of their starting temperature, and then to 300 K in a few ps. VASP, in r²SCAN at one k-point, without spin, then relaxed each glass's atoms and volume at 0 K. So fast a quench leaves more disorder than a real glass has, and the composition may really crystallise or unmix.", "cell": "Number 2 of 6. One cell's values scatter about the glass's.", "atoms_in_the_cell": {"Nb": 42, "Ni": 57}, "structure": {"method": "A learned potential's quench, relaxed in r²SCAN by VASP.", "cubic_cell_side_angstrom": 11.079, "positions_angstrom": {"Nb": [[5.54, 5.74, 6.39], [8.01, 5.21, 8.56], [9.96, 7.26, 7.81], [10.42, 6.48, 10.84], [5.47, 7.27, 3.47], [6.58, 1.43, 9.05], [7.37, 5.37, 3.45], [1.41, 8.4, 6.23], [3.78, 8.17, 7.9], [5.63, 0.39, 4.78], [3.98, 8.2, 1.31], [2.06, 7.01, 3.22], [5.73, 10.54, 0.21], [2.55, 1.15, 5.69], [5.96, 5.93, 0.67], [6.26, 10.24, 7.6], [2.92, 3.38, 3.37], [0.19, 1.67, 7.68], [6.36, 3.48, 10.64], [8.57, 10.84, 5.21], [3.97, 10.84, 8.99], [8.61, 9.62, 1.06], [1.56, 0.31, 10.33], [10.0, 6.99, 3.25], [9.32, 1.54, 2.06], [10.26, 4.51, 6.76], [5.55, 8.27, 9.8], [8.11, 7.65, 10.0], [1.18, 0.41, 2.81], [3.98, 3.77, 9.03], [1.23, 8.1, 9.34], [3.23, 9.55, 3.94], [10.61, 10.05, 7.81], [9.7, 0.85, 10.0], [2.11, 5.27, 5.64], [8.3, 6.67, 5.66], [5.46, 1.73, 1.88], [9.56, 3.9, 4.07], [6.11, 8.85, 5.43], [10.71, 3.94, 9.57], [1.35, 4.51, 1.04], [5.56, 3.06, 4.85]], "Ni": [[8.84, 2.93, 10.88], [6.51, 8.33, 1.3], [9.37, 2.23, 6.08], [4.17, 1.65, 10.58], [3.35, 5.77, 7.78], [5.32, 4.13, 2.39], [10.2, 9.23, 10.12], [0.51, 2.8, 2.78], [0.52, 10.74, 5.48], [0.66, 5.01, 3.56], [8.67, 2.82, 8.28], [0.13, 2.15, 0.52], [0.71, 8.98, 3.77], [2.53, 2.06, 1.3], [4.26, 5.28, 4.3], [3.63, 5.72, 1.87], [7.12, 1.72, 6.46], [9.87, 10.13, 3.16], [1.75, 9.32, 1.53], [3.68, 7.41, 5.41], [3.06, 9.11, 10.45], [3.63, 0.94, 3.34], [8.37, 9.12, 7.19], [2.72, 1.73, 8.19], [0.81, 2.98, 5.28], [5.34, 9.94, 2.71], [8.66, 0.45, 7.72], [7.9, 10.2, 9.66], [6.74, 7.48, 7.68], [9.93, 8.72, 5.34], [11.0, 6.49, 5.41], [6.07, 3.57, 7.66], [3.47, 10.91, 1.17], [10.86, 10.73, 0.9], [7.73, 2.08, 4.06], [7.91, 8.49, 3.49], [4.82, 1.43, 7.02], [7.46, 11.01, 2.85], [3.84, 3.91, 0.44], [1.91, 10.52, 7.62], [1.9, 2.88, 10.12], [9.95, 4.37, 1.59], [10.35, 1.28, 4.25], [7.74, 4.1, 5.97], [7.6, 3.42, 1.85], [7.57, 0.99, 0.42], [5.63, 5.77, 9.04], [8.31, 5.18, 0.05], [8.42, 7.0, 1.49], [3.71, 3.54, 6.42], [3.91, 10.1, 6.27], [10.82, 8.31, 1.38], [1.72, 5.41, 9.74], [1.01, 6.15, 7.66], [3.77, 6.42, 10.43], [1.57, 3.81, 7.73], [1.8, 6.97, 0.6]]}}, "density": {"method": "The volume that VASP's r²SCAN gave after the learned potential's quench.", "known_error": "Against 31 measured amorphous metals it was 3% high on average, and its root-mean-square error in a change was 9%.", "g_per_cm3": 8.85}, "resistivity": {"method": "Calculated by the Kubo–Greenwood formula, in r²SCAN without spin, by our plane-wave PAW DFT code, at 500 eV on a shifted 3×3×3 mesh. The formula's delta function is broadened to a half-width of 0.1 eV at 1/e of its height. The conductivity is averaged over the axes. The structure is VASP's relaxed one, with no thermal motion, so the temperature enters only by the Fermi function. Spin–orbit coupling, localisation beyond the cell, and a real sample's impurities, voids and surfaces are left out.", "known_error": "It narrowly missed our bar on 93 measured amorphous metals with under 40% of Mn, Fe and Co. It was about 10% low on average, and the root-mean-square error of the logarithm was 26% (32% among films), against 53% for one constant. By a split made afterwards, the 71 that are based on transition metals give 21% against 28%, with 83% of clearly different pairs in the right order, where our bar is 85%. All ten that measure over 300 µΩ cm came out at 0.4 to 0.7 of that. Only one of the 93 held nitrogen, and none was a boride or phosphide of an early transition metal.", "at_300_k_microohm_cm": 141.0, "at_other_broadenings_microohm_cm": {"0.05 eV": 143.0, "0.2 eV": 139.0, "0.4 eV": 134.0}, "notes_on_the_results": {"cautions": ["Among the checked alloys that were calculated at 100 to 200 µΩ cm, one constant did as well as this method (22%), so a small difference from another such alloy may not be real."]}}, "density_of_states": {"method": "Our sums over the same levels, in r²SCAN without spin, by our plane-wave PAW DFT code, each broadened by exp(−x²/s²) with s = 0.15 eV, and counting both spins.", "known_error": "It wasn't checked against measurements. A measured Sommerfeld coefficient is larger than the bare one, by the electrons' coupling to vibrations and spins.", "at_the_fermi_level_per_ev_and_atom": 0.88}, "run_times": ["r²SCAN ground state and Kubo–Greenwood sums in our DFT code (99 atoms): 325 s on 16 vCPUs (AMD EPYC)."]}